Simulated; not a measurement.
{"formula": "LaCuON", "space_group": "P4/nmm", "property": "band gap", "method": {"name": "HSE06, without phonons or spin–orbit coupling", "program": "dft", "known_error": "In our tests HSE06 and r²SCAN disagreed on which magnets are half-metals, as on Co₂MnSi and Co₂FeSi, and we have no test of one spin's gap against measurement."}, "notes": ["HSE06 exaggerates a metal's splitting of the spins, and can make a half-metal of one that really has no such gap, or no moments.", "The calculation keeps the crystal's symmetry, so it could miss a gap that needs orbitals or charges to order, or atoms to pair.", "The remaining notes are on the crystal's structure and ground state.", "r²SCAN can give a metal moments that are too large, or that the real one lacks, and can choose the wrong order."], "caution": "The crystal's structure or ground state is in some doubt; see the notes after the results.", "values": {"band_gap_eV": 0.0, "gap_of_one_spin_eV": 3.08, "sizes_of_the_largest_moments_within_atomic_spheres_μB": {"Cu": 0.47, "N": 0.45}}, "structure": {"origin_choice": 2, "cell": {"a": 3.901, "c": 7.567}, "sites": [["La", "2c", 0.25, 0.25, 0.3293], ["Cu", "2a", 0.75, 0.25, 0], ["O", "2b", 0.75, 0.25, 0.5], ["N", "2c", 0.25, 0.25, 0.9105]], "relaxed_in": "r²SCAN", "starting_structure": "a calculated one from the Open Quantum Materials Database"}, "ground_state": {"method": "r²SCAN", "program": "dft", "energy_above_hull_meV_per_atom": 382, "band_gap_eV": 0.0, "magnetic_order": "ferromagnetic", "kind_of_order_is_decided_in_this_method": false}, "notes_on_the_results": {"notes": ["The valence and conduction bands overlap, by at least 0.17 eV.", "It is a half-metal in HSE06: the majority spin has a gap of 3.08 eV, with the Fermi level about 1.0 eV above the gap's lower edge.", "In r²SCAN it is a half-metal too.", "The remaining notes are on the crystal's structure and ground state.", "Started from a learned potential's guess instead, DFT relaxes the crystal into another form, with space group P4/nmm and 15.37 Å³ per atom, which is 42 meV per atom lower, and which the energy above the hull doesn't count.", "The magnetic order is undecided, since the lowest states are too close to rank with confidence."]}, "run_times": {"this_property": ["HSE06 single point with band energies, 2 runs (8 atoms, 128 k-points, bands at 4 k-points, spin-polarised): 38 to 42 s each on 16 vCPUs (AMD EPYC).", "PBEsol+U single point, 2 runs (8 atoms, 32 k-points, spin-polarised): 5 to 8 s each on 4 vCPUs (Intel Xeon).", "PBEsol+U search for the lowest filling of the orbitals (8 atoms, 32 k-points, spin-polarised, light settings): 34 s on 4 vCPUs (Intel Xeon).", "Together these used 24 vCPU-minutes."]}}